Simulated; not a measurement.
{"formula": "Cr2Mn21C6", "space_group": "P1", "property": "magnetic ground state among collinear orders", "method": {"name": "r²SCAN", "program": "dft", "known_error": "On metals of V to Ni other than oxides and halides in our tests, it told rightly whether a magnet has a net moment or is an antiferromagnet in 82 of 96, made strong magnets' net moments 14% too large on average, and gave moments to 13 of 22 that have no magnetic order. Its competing phases and elements may have used any of our builds. Put on one zero, their energies agreed within 0.13 meV per atom in nine of ten, but about one magnetic run in fifty ended in another state."}, "notes": ["The moments are spins alone, and a site's is that within a sphere whose radius is about 0.4 of its atom's shortest bond.", "A label such as Cr1 counts that element's sites, in the structure's order.", "Moments that are too large can reverse the polarisation's sign, as they do in iron.", "r²SCAN puts the magnetic metals Cr, Fe and Co too low in energy beside many of their compounds, so one that has been made can seem unstable, most of all where that element is among its competing phases.", "In our tests r²SCAN made most magnetic metals' net moments too large, a few by over half. A weak moment can be several times too large, and even a large one may not be real.", "r²SCAN's large moments on Mn made several metals' volumes over 5% too large in our tests."], "caution": "Some of these results are doubtful; see the notes after them.", "structure": {"cell": {"a": 7.511, "b": 7.534, "c": 7.598, "alpha": 60.44, "beta": 60.67, "gamma": 60.24}, "sites": [["Cr", "1a", 0, 0, 0], ["Cr", "1a", 0.4974, 0.504, 0.4845], ["Mn", "1a", 0.1019, 0.6344, 0.6253], ["Mn", "1a", 0.2383, 0.2558, 0.5799], ["Mn", "1a", 0.2419, 0.5941, 0.2366], ["Mn", "1a", 0.2419, 0.921, 0.5795], ["Mn", "1a", 0.2503, 0.2541, 0.2338], ["Mn", "1a", 0.2501, 0.5883, 0.8959], ["Mn", "1a", 0.2575, 0.9028, 0.2416], ["Mn", "1a", 0.2661, 0.2484, 0.8972], ["Mn", "1a", 0.3975, 0.8692, 0.8521], ["Mn", "1a", 0.5843, 0.2621, 0.8985], ["Mn", "1a", 0.584, 0.9166, 0.2485], ["Mn", "1a", 0.5887, 0.2605, 0.237], ["Mn", "1a", 0.6267, 0.6344, 0.6215], ["Mn", "1a", 0.6334, 0.1068, 0.6192], ["Mn", "1a", 0.6337, 0.6389, 0.0828], ["Mn", "1a", 0.8658, 0.8661, 0.3952], ["Mn", "1a", 0.8672, 0.3967, 0.8585], ["Mn", "1a", 0.871, 0.8727, 0.8568], ["Mn", "1a", 0.9076, 0.2478, 0.5811], ["Mn", "1a", 0.9076, 0.5938, 0.2325], ["Mn", "1a", 0.9148, 0.2456, 0.2417], ["C", "1a", 0.5228, 0.5326, 0.9629], ["C", "1a", 0.529, 0.9763, 0.5171], ["C", "1a", 0.5338, 0.9736, 0.9559], ["C", "1a", 0.9636, 0.5353, 0.52], ["C", "1a", 0.973, 0.5297, 0.9595], ["C", "1a", 0.9754, 0.9689, 0.5162]], "relaxed_in": "r²SCAN", "starting_structure": "a calculated one from the Alexandria database"}, "values": {"magnetic_order": "ferrimagnetic", "kind_of_order_is_decided_in_this_method": false, "net_moment_μB_per_formula_unit": 3.19, "magnetisation_T": 0.12, "site_moments_μB": {"Cr1": 2.79, "Cr2": -2.68, "Mn5": 3.28, "Mn9": -2.53, "Mn1": 2.43, "Mn15": 1.51, "Mn16": -1.54, "Mn17": -2.62, "Mn14": 2.46, "Mn13": 2.69, "Mn18": -2.74, "Mn10": -2.06, "Mn19": 2.45, "Mn6": -0.16, "Mn4": -0.6, "Mn3": -2.86, "Mn7": 2.92, "Mn12": 2.81, "Mn21": -2.87, "Mn2": 2.61, "Mn8": -2.3, "Mn11": -2.8, "Mn20": 2.83, "C5": 0.04, "C3": 0.08, "C4": -0.05, "C1": 0.06}, "spin_polarisation_at_fermi_level_percent": -17, "list_of_orders": [{"order": "spins opposed in all of the Mn–Mn pairs at 2.44 Å, all of the Cr–Mn pairs at 2.46 Å, half of the other Mn–Mn pairs at 2.57 Å and 2/3 of the bridged Mn–Mn pairs at 2.57 Å", "energy_meV_per_magnetic_atom": -109}, {"order": "spins opposed in all of the Mn–Mn pairs at 2.44 Å, all of the Cr–Mn pairs at 2.46 Å, 6/11 of the other Mn–Mn pairs at 2.57 Å and 55% of the bridged Mn–Mn pairs at 2.57 Å (0.5 to 3.3 μB on only 95% of the Mn)", "energy_meV_per_magnetic_atom": -107}, {"order": "spins opposed in 5/6 of the Mn–Mn pairs at 2.44 Å, all of the Cr–Mn pairs at 2.46 Å, 5/12 of the other Mn–Mn pairs at 2.57 Å and 2/3 of the bridged Mn–Mn pairs at 2.57 Å", "energy_meV_per_magnetic_atom": -99}, {"order": "Cr opposed to Mn (spins opposed in none of the Mn–Mn pairs at 2.44 Å, all of the Cr–Mn pairs at 2.46 Å, none of the other Mn–Mn pairs at 2.57 Å and none of the bridged Mn–Mn pairs at 2.57 Å)", "energy_meV_per_magnetic_atom": 0}]}, "ground_state": {"method": "r²SCAN", "program": "dft", "energy_above_hull_meV_per_atom": 90}, "notes_on_the_results": {"notes": ["By their coarse meshes of k-points, the list's energies can be several meV off.", "The polarisation is averaged over about 0.1 eV, and is negative since it favours the minority spin.", "The crystal's relaxation began in space group Fm-3m with 29 atoms in the primitive cell, and didn't keep that symmetry.", "The magnetic order is undecided, since the lowest states are too close to rank with confidence. One of them has a net moment of 4.8 μB per formula unit, and the values are for another. Spins are opposed in all of the Mn3–Mn7 pairs at 2.41 Å and in all of the Mn12–Mn21 pairs at 2.41 Å.", "This is the lowest state found from 97 collinear starts. The list's distances and energies, per magnetic atom, are from rougher runs with fewer k-points, on one structure close to the final one. The order that ends lowest has 5/6 of Mn–Mn at 2.44 Å, all of Cr–Mn at 2.46 Å, 7/12 of other Mn–Mn at 2.57 Å and 7/12 of bridged Mn–Mn at 2.57 Å opposed. With the two compared states relaxed and with the full k-points, this state lies 90 meV per magnetic atom below the state that parallel spins led to. The order that is lowest in the list ends 0.9 meV per magnetic atom above this one. Some spins of a parallel start turned over by themselves, so there is no relaxed parallel state to compare with. The list leaves out further states, from −96 up. The atoms that count as magnetic here are all of the Cr and 95% of the Mn.", "By our own fit to the orders' energies, the couplings compete. So a non-collinear order, which this search leaves out, may be lower."]}}